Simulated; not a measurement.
{"formula": "YbZn2", "space_group": "Imma", "property": "relaxed structure and formation energy", "method": {"name": "r²SCAN", "program": "our DFT code", "known_error": "On alloys and other crystals with few anions or none in our tests, it missed measured formation enthalpies by 0.05 eV per atom and volumes by 1.5% on average."}, "notes": ["A learned potential took the relaxation's first steps, and DFT finished it. No distortion of lower symmetry was looked for, except any that an order of spins or orbitals brings, so the crystal may be unstable against one.", "The values with spin–orbit coupling rest on a further run, with no atom moved. All the others leave it out. In our tests on six compounds, our DFT code and VASP differed by 0.01 eV per atom on average in the coupling's effect on the formation energy.", "The hull is built from a list of measured and predicted phases of these elements, in the same method. Most of those were relaxed by a learned potential and then loosely by DFT, which in a few left the potential's cell as it was.", "The states at the Fermi level are averaged over about 0.1 eV.", "The formation energy is relative to fcc Yb and hcp Zn.", "r²SCAN binds trivalent Yb too weakly, by about 0.6 eV for each Yb atom beyond its usual error, and divalent YbCl₂ by 0.4, in our tests against measurement. It also puts Yb's filled 4f levels too high, which narrows the gap of a compound of divalent Yb or closes it."], "caution": "Some of these results are doubtful; see the notes after them.", "values": {"formation_energy_eV_per_atom": -0.387, "energy_above_hull_meV_per_atom": 0, "cohesive_energy_eV_per_atom": 2.04, "band_gap_eV": 0.0, "states_at_fermi_level_per_eV_per_atom": 0.85, "unenhanced_sommerfeld_coefficient_mJ_per_K2_per_mol_of_atoms": 2.01, "density_g_per_cm3": 8.58, "volume_Å3_per_atom": 19.6, "magnetic_order": "none", "formation_energy_with_spin_orbit_eV_per_atom": -0.4, "band_gap_with_spin_orbit_eV": 0.0, "states_at_fermi_level_with_spin_orbit_per_eV_per_atom": 1.41, "dimensions_of_bonding": 3, "is_polar": false, "nearest_neighbours_Å": {"Zn–Zn": 2.56, "Yb–Zn": 3.05}, "neighbours": {"Yb": "12 Zn at 3.05 to 3.24 Å and 4 Yb (2 at 3.63 and 2 at 3.75 Å)", "Zn": "4 Zn (3 at 2.56 and 1 at 2.77 Å) and 6 Yb at 3.05 to 3.24 Å"}, "lowest_mixture_of_other_formulas": [{"formula": "Yb3Zn11", "space_group": "Immm", "share_of_atoms": 0.583, "formation_energy_eV_per_atom": -0.329, "structure_is_from": "the Materials Project"}, {"formula": "YbZn", "space_group": "Pm-3m", "share_of_atoms": 0.417, "formation_energy_eV_per_atom": -0.367, "structure_is_from": "the Materials Project"}], "energy_above_that_mixture_meV_per_atom": -43}, "measured": ["Measured at an unlisted temperature: a = 4.573 Å, b = 7.325 Å and c = 7.569 Å (Acta Crystallographica 19, 687, 1965; COD 2310443). The relaxed volume is 7.2% smaller. In the measured cell, the relaxed fractional coordinates put every atom within 0.03 Å of its measured place.", "Measured: volume 21.13 Å³/atom (diffraction)."], "structure": {"cell": {"a": 4.456, "b": 7.132, "c": 7.4}, "sites": [["Yb", "4e", 0, 0.25, 0.0463], ["Zn", "8h", 0, 0.0558, 0.6646]], "relaxed_in": "r²SCAN", "before_relaxation": {"source": "a measured one from the Crystallography Open Database", "space_group": "Imma", "cell": {"a": 4.573, "b": 7.325, "c": 7.569}, "sites": [["Yb", "4e", 0, 0.25, 0.0503], ["Zn", "8h", 0, 0.0587, 0.6641]]}}, "notes_on_the_results": {"notes": ["Its volume ends 7% smaller than in the measured structure from which it began, which is beyond the usual error.", "Learned potentials relaxed some other structures of this formula and put them higher, and DFT didn't calculate them, so one may still be lower. The nearest are in space groups Fd-3m and P6/mmm, and are estimated to lie about 15 and 25 meV per atom higher.", "The relaxed crystal is itself among the listed phases, one from the Materials Project, and the Materials Project or the COD lists a sample in its space group.", "No lower state came from starting with parallel or opposed spins.", "Spin–orbit coupling's change in the states at the Fermi level is so large that it may come from a sharp peak in the density of states, and is then unreliable."]}, "run_times": {"relaxation_and_ground_state": ["Our DFT code, r²SCAN single point, 9 runs: from 11 s (6 atoms, 288 k-points, light settings) to 98 s (6 atoms, 288 k-points, spin-polarised, light settings) on 4 vCPUs (AMD EPYC), summing to 6.8 min.", "Our DFT code, r²SCAN single point, 2 runs (12 atoms, 144 k-points, spin-polarised, light settings): 27 s each on 16 vCPUs (AMD EPYC).", "Our DFT code, r²SCAN relaxation (6 atoms, 320 k-points, 5 steps): 68 s on 4 vCPUs (AMD EPYC).", "Our DFT code, r²SCAN relaxation (6 atoms, 768 k-points, 4 steps): 26 s on 16 vCPUs (AMD EPYC).", "Our DFT code, r²SCAN single point with band energies (6 atoms, 360 k-points, bands at 317 k-points): 14 s on 16 vCPUs (AMD EPYC).", "Our DFT code, r²SCAN single point with density of states (6 atoms, 192 k-points, 1,536-point k-mesh for the density of states): 19 s on 4 vCPUs (AMD EPYC).", "Our DFT code, r²SCAN+SOC single point with density of states (6 atoms, 192 k-points, 1,536-point k-mesh for the density of states): 54 s on 16 vCPUs (AMD EPYC).", "Together these used 72 vCPU-minutes."]}}